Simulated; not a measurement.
{"formula": "Mg2VF6", "space_group": "P4_2/mnm", "property": "phonon spectrum", "method": {"name": "harmonic phonons by finite displacements in r²SCAN+U", "program": "The DFT code for the forces and phonopy 4.13 for the interpolation, with our own scripts for the force constants and sums", "known_error": "In our tests of r²SCAN on magnetic insulators, mostly with a U, the highest optical frequency at Γ, without any longitudinal shift, was typically 1% from the measured one and at worst 35% (17 crystals), and the entropy, which lacks the spins' part, up to 22% too low (4)."}, "notes": ["The force constants are from frozen waves at 6 distinct wavevectors, on a superlattice that is at least 9 Å across.", "The LO–TO splitting is from Born charges and ε∞ found by perturbation theory with PBEsol+U, on the crystal as relaxed in PBEsol+U, with a U of 2.4 eV on V, so the longitudinal modes and the highest frequency are less sure than the rest.", "The optical frequencies at Γ are without the shift of the longitudinal modes.", "On a superlattice under 10 Å across the displacements may be off by 5% or more, since it has few of the long waves on which they rest.", "The sums over the modes are given whether or not the crystal survives to each temperature, and leave out anharmonicity, thermal expansion and the spins' part.", "An instability between the calculated wavevectors could be missed, as could a weak one to a uniform strain.", "The Debye temperature is that of a Debye spectrum with the same mean frequency, and can lie far from the usual one, which rests on the sound waves.", "The dispersion's lines are in the reciprocal axes of the conventional cell, and run from Γ up to the wave that doubles the primitive cell. A point with * is interpolated, which is least sure for the lowest branches, and can make a real mode imaginary. At ζ = 0 the longitudinal modes have their shift for that direction. On a superlattice under 10 Å across, a low mode with * can be off by half or more, as one was in our test of HfVGe.", "The remaining notes are on the crystal's structure and ground state.", "In our tests on five chlorides and bromides, the gap in r²SCAN with a U was up to 1.5 eV too narrow. We have tested no fluoride, whose gap may be several eV too narrow.", "r²SCAN+U can choose the wrong magnetic order, or give one to a crystal that really has none."], "caution": "The crystal's structure or ground state is in some doubt; see the notes after the results.", "structure": {"cell": {"a": 4.692, "c": 9.321}, "sites": [["Mg", "4e", 0, 0, 0.3332], ["V", "2a", 0, 0, 0], ["F", "4f", 0.3116, 0.3116, 0], ["F", "8j", 0.2996, 0.2996, 0.3265]], "relaxed_in": "r²SCAN+U (U = 1 eV on V)", "starting_structure": "a calculated one from the Alexandria database"}, "values": {"has_imaginary_modes": false, "highest_frequency_cm-1": 594, "optical_frequencies_at_gamma_cm-1": [75, 137, 137, 138, 138, 151, 158, 182, 194, 194, 208, 208, 214, 230, 230, 246, 264, 272, 272, 277, 277, 292, 292, 309, 327, 327, 354, 365, 365, 379, 379, 382, 383, 384, 384, 415, 416, 420, 420, 430, 430, 438, 438, 452, 456, 456, 482, 516, 519, 531, 571], "highest_longitudinal_frequency_at_gamma_cm-1": 594, "frequencies_at_zone_boundary_cm-1": {"Z": [60, 60, 72, 72, 104, 104, 133, 133, 188, 188, 196, 196, 197, 197, 217, 217, 225, 225, 236, 236, 240, 240, 268, 268, 304, 304, 338, 338, 349, 349, 371, 371, 372, 372, 380, 380, 381, 381, 418, 418, 428, 428, 440, 440, 444, 444, 451, 451, 498, 498, 522, 522, 587, 587], "M": [102, 102, 124, 124, 133, 133, 139, 139, 159, 159, 178, 178, 189, 189, 192, 192, 199, 199, 206, 206, 262, 262, 300, 300, 301, 301, 315, 315, 365, 365, 368, 368, 385, 385, 388, 388, 417, 417, 428, 428, 431, 431, 433, 433, 438, 438, 466, 466, 483, 483, 483, 483, 530, 530], "A": [106, 106, 120, 120, 132, 132, 160, 160, 176, 176, 182, 182, 183, 183, 188, 188, 199, 199, 205, 205, 246, 246, 264, 264, 312, 312, 326, 326, 351, 351, 386, 386, 388, 388, 415, 415, 415, 415, 418, 418, 429, 429, 431, 431, 446, 446, 452, 452, 476, 476, 490, 490, 528, 528], "X": [120, 120, 128, 128, 148, 148, 158, 158, 160, 160, 170, 170, 198, 198, 214, 214, 243, 243, 251, 251, 254, 254, 269, 269, 305, 305, 314, 314, 317, 317, 346, 346, 352, 352, 362, 362, 400, 400, 411, 411, 411, 411, 448, 448, 470, 470, 487, 487, 489, 489, 516, 516, 566, 566], "R": [126, 126, 132, 132, 145, 145, 156, 156, 162, 162, 189, 189, 210, 210, 216, 216, 223, 223, 230, 230, 253, 253, 266, 266, 297, 297, 317, 317, 320, 320, 345, 345, 347, 347, 376, 376, 403, 403, 419, 419, 426, 426, 447, 447, 451, 451, 465, 465, 497, 497, 543, 543, 550, 550]}, "dispersion_cm-1": {"(ζ, 0, 0)": {"ζ = 0": [0, 0, 0, 75, 137, 137, 138, 138, 151, 158, 182, 194, 194, 208, 208, 214, 230, 246, 248, 264, 271, 272, 277, 292, 292, 294, 309, 327, 327, 354, 365, 365, 379, 379, 382, 383, 384, 388, 415, 416, 420, 420, 430, 431, 438, 438, 452, 456, 482, 516, 519, 531, 571, 594], "ζ = 1/4*": [63, 88, 97, 113, 135, 135, 149, 154, 154, 154, 173, 179, 207, 207, 207, 227, 229, 239, 250, 254, 261, 271, 276, 284, 294, 299, 304, 314, 336, 337, 356, 357, 361, 363, 367, 375, 392, 396, 405, 414, 421, 426, 433, 433, 441, 454, 463, 486, 488, 517, 519, 530, 550, 587], "ζ = 1/2": [120, 120, 128, 128, 148, 148, 158, 158, 160, 160, 170, 170, 198, 198, 214, 214, 243, 243, 251, 251, 254, 254, 269, 269, 305, 305, 314, 314, 317, 317, 346, 346, 352, 352, 362, 362, 400, 400, 411, 411, 411, 411, 448, 448, 470, 470, 487, 487, 489, 489, 516, 516, 566, 566]}, "(ζ, ζ, 0)": {"ζ = 0": [0, 0, 0, 75, 137, 137, 138, 138, 151, 158, 182, 194, 194, 208, 208, 214, 230, 246, 248, 264, 271, 272, 277, 292, 292, 294, 309, 327, 327, 354, 365, 365, 379, 379, 382, 383, 384, 388, 415, 416, 420, 420, 430, 431, 438, 438, 452, 456, 482, 516, 519, 531, 571, 594], "ζ = 1/4*": [61, 87, 123, 129, 138, 142, 147, 161, 163, 164, 165, 179, 195, 196, 207, 219, 221, 232, 234, 243, 245, 260, 293, 299, 299, 301, 304, 311, 325, 341, 348, 355, 359, 366, 381, 391, 399, 402, 412, 413, 428, 432, 433, 438, 447, 458, 459, 476, 489, 498, 512, 522, 545, 572], "ζ = 1/2": [102, 102, 124, 124, 133, 133, 139, 139, 159, 159, 178, 178, 189, 189, 192, 192, 199, 199, 206, 206, 262, 262, 300, 300, 301, 301, 315, 315, 365, 365, 368, 368, 385, 385, 388, 388, 417, 417, 428, 428, 431, 431, 433, 433, 438, 438, 466, 466, 483, 483, 483, 483, 530, 530]}, "(0, 0, ζ)": {"ζ = 0": [0, 0, 0, 75, 137, 137, 138, 138, 151, 158, 182, 194, 194, 208, 208, 214, 230, 230, 246, 264, 271, 272, 277, 277, 292, 292, 309, 327, 327, 354, 365, 365, 379, 379, 382, 384, 384, 390, 416, 420, 420, 430, 430, 438, 438, 452, 456, 456, 481, 516, 519, 531, 571, 590], "ζ = 1/4*": [32, 32, 68, 83, 102, 102, 129, 173, 173, 177, 183, 191, 191, 209, 215, 215, 215, 226, 226, 257, 257, 265, 271, 282, 300, 300, 309, 333, 333, 365, 365, 369, 378, 380, 380, 381, 381, 382, 417, 419, 426, 429, 429, 441, 441, 449, 454, 454, 486, 511, 520, 526, 578, 590], "ζ = 1/2": [60, 60, 72, 72, 104, 104, 133, 133, 188, 188, 196, 196, 197, 197, 217, 217, 225, 225, 236, 236, 240, 240, 268, 268, 304, 304, 338, 338, 349, 349, 371, 371, 372, 372, 380, 380, 381, 381, 418, 418, 428, 428, 440, 440, 444, 444, 451, 451, 498, 498, 522, 522, 587, 587]}}, "density_of_states": {"bin_width_cm-1": 40, "percent_of_modes": [0, 1, 4, 10, 10, 11, 7, 7, 9, 9, 11, 9, 6, 4, 1]}, "mean_frequency_cm-1": 314, "mean_frequency_by_element_cm-1": {"Mg": 345, "V": 269, "F": 310}, "debye_temperature_of_the_mean_frequency_K": 601, "widest_gap_cm-1": 0, "zero_point_energy_meV_per_atom": 58.3, "vibrational_free_energy_meV_per_atom": {"50 K": 58, "100 K": 57, "200 K": 49, "298 K": 32, "600 K": -56, "1000 K": -231}, "vibrational_entropy_J_per_K_mol_atoms": {"50 K": 0.7, "100 K": 4.0, "200 K": 12.4, "298 K": 19.8, "600 K": 35.4, "1000 K": 47.7}, "isochoric_heat_capacity_J_per_K_mol_atoms": {"50 K": 2.1, "100 K": 7.9, "200 K": 16.5, "298 K": 20.3, "600 K": 23.6, "1000 K": 24.5}, "isochoric_specific_heat_at_298_K_J_per_g_K": 0.856, "mean_on_site_force_constant_N_per_m": {"Mg": 192, "V": 269, "F": 127}, "rms_displacement_along_one_axis_at_298_K_Å": {"Mg": 0.078, "V": 0.072, "F": 0.096}, "rms_displacement_along_one_axis_at_0_K_Å": {"Mg": 0.05, "V": 0.04, "F": 0.06}, "rms_displacement_by_axis_at_298_K_Å": {"Mg": {"c": 0.072, "perpendicular to c": 0.081}, "V": {"c": 0.067, "perpendicular to c": 0.074}, "F": {"c": 0.085, "perpendicular to c": 0.101}}}, "ground_state": {"method": "r²SCAN+U", "program": "dft", "energy_above_hull_meV_per_atom": 4, "magnetic_order": "ferromagnetic", "kind_of_order_is_decided_in_this_method": false}, "notes_on_the_results": {"notes": ["The zone's boundary is listed only where a wave doubles the cell. The softest mode there has 54% of its kinetic energy on F, 23% on V and 23% on Mg, and moves the atoms mostly perpendicular to c.", "The spectrum has no gap wider than 6 cm⁻¹.", "The forces are those of its calculated ferromagnetic order at 0 K.", "The remaining notes are on the crystal's structure and ground state.", "The magnetic order is undecided, since the lowest states are too close to rank with confidence.", "The gap depends on the order: in r²SCAN+U and on the same k-points, another state, with opposed spins and no net moment, has a gap that is 0.16 eV wider."]}, "run_times": {"this_property": ["r²SCAN+U single point (18 atoms, 64 k-points, spin-polarised): 20 s on 4 vCPUs (AMD EPYC).", "r²SCAN+U single point, 41 runs (spin-polarised): from 11 s (18 atoms, 64 k-points) to 35 s (36 atoms, 32 k-points) on 16 vCPUs (AMD EPYC), summing to 17 min.", "PBEsol+U single point, 2 runs (18 atoms, spin-polarised): 12 s (75 k-points) and 20 s (192 k-points) on 4 vCPUs (AMD EPYC).", "PBEsol+U relaxation (18 atoms, 75 k-points, spin-polarised, 5 steps): 24 s on 4 vCPUs (AMD EPYC).", "PBEsol+U single point with band energies (18 atoms, 192 k-points, bands at 58 k-points, spin-polarised): 8 s on 16 vCPUs (AMD EPYC).", "PBEsol+U single point with band energies (18 atoms, 192 k-points, bands at 3 k-points, spin-polarised): 20 s on 4 vCPUs (AMD EPYC).", "PBEsol+U DFPT permittivity and Born charges with their ground state (18 atoms, 64 k-points, further k-points of its own for the field's response, spin-polarised): 25 s on 16 vCPUs (AMD EPYC).", "phonopy, phonon spectrum and thermal properties from given force constants (18 atoms): 3 s on 4 vCPUs (AMD EPYC).", "phonopy, phonon density of states from given force constants (18 atoms): 3 s on 4 vCPUs (AMD EPYC).", "phonopy, phonon dispersion from given force constants (18 atoms): 1 s on 4 vCPUs (AMD EPYC).", "Together these used 4.8 vCPU-hours."]}}